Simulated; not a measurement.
{"formula": "CaZrO3", "space_group": "I4/mcm", "property": "effective masses", "method": {"name": "r²SCAN without spin–orbit coupling or phonons, as the bare bands' conductivity masses, averaged over each edge's carriers at 300 K", "program": "The DFT code and BoltzTraP2 26.3.1", "known_error": "In our tests against HSE06 with spin–orbit coupling, r²SCAN's mean masses were 8% off for the electrons of 12 semiconductors and 13% off for the holes of nine, which were mostly too light."}, "notes": ["A carrier's mass is the harmonic mean over directions.", "The distance to the next band is the least at one k-point, among the states within 0.1 eV of the edge.", "Values are capped at 50 mₑ. A heavier mass is only rough, and the interpolation's noise can make it far too light.", "Coordinates of k are in the reciprocal axes of the conventional cell.", "The remaining notes are on the crystal's structure and ground state.", "The gap in r²SCAN is typically 20 to 30% too narrow, by our tests."], "structure": {"cell": {"a": 5.657, "c": 8.238}, "sites": [["Ca", "4b", 0, 0.5, 0.25], ["Zr", "4c", 0, 0, 0], ["O", "4a", 0, 0, 0.25], ["O", "8h", 0.1736, 0.6736, 0]], "relaxed_in": "r²SCAN", "starting_structure": "a guess, made by putting other elements into a known structure and scaling its cell"}, "values": {"electron_mass_mₑ": 0.87, "electron_masses_by_direction_mₑ": {"in the ab plane": 1.1, "along c": 0.58}, "electron_density_of_states_mass_mₑ": 2.0, "effective_density_of_conduction_states_at_300_K_per_cm3": 7.1e+19, "conduction_bottom_at": "Γ", "distance_to_the_next_conduction_band_eV": 0.0, "hole_mass_mₑ": 1.3, "hole_masses_by_direction_mₑ": {"in the ab plane": 0.9, "along c": "over 50"}, "hole_density_of_states_mass_mₑ": 6.0, "effective_density_of_valence_states_at_300_K_per_cm3": 3.6e+20, "valence_top_at": "zone-boundary point k = (0, 0, 1)", "distance_to_the_next_valence_band_eV": 0.0}, "ground_state": {"method": "r²SCAN", "program": "dft", "energy_above_hull_meV_per_atom": 73, "magnetic_order": "none"}, "notes_on_the_results": {"notes": ["Two bands meet at the conduction bottom, to within 5 meV.", "The valence band comes within 0.02 eV of its top at Γ too.", "Holes, whose edge lies at the zone-boundary point k = (0, 0, 1): 0.90 mₑ in the ab plane and 380 along c, with a harmonic mean of 1.34. Their band comes within 0.02 eV of that edge at Γ, where the gap counts as direct. Their density-of-states mass, with all bands and valleys, is 5.95 mₑ. Two bands meet at the edge, to within 5 meV.", "The remaining notes are on the crystal's structure and ground state.", "The crystal lies 73 meV per atom above another structure of this formula, a measured one (COD 1532747) in space group Pnma."]}, "run_times": {"this_property": ["r²SCAN single point with band energies, 2 runs (10 atoms, 75 k-points): 5 s (bands at 1 k-point) and 9 s (bands at 50 k-points) on 4 vCPUs (AMD EPYC).", "r²SCAN single point with band energies, 5 runs (10 atoms, 75 k-points): from 7 s (bands at 232 k-points) to 11 s (bands at 320 k-points) on 16 vCPUs (AMD EPYC), summing to 45 s.", "BoltzTraP2, band interpolation and Boltzmann transport (10 atoms, 7 bands, 772 irreducible k-points): 31 s on 4 vCPUs (AMD EPYC).", "Together these used 15 vCPU-minutes."]}}